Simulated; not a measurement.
{"series": "Core levels after adsorption of compounds of Al on bare Al(111)", "what_changes": "the ligands", "about": "These values are gathered from the members' own records, and the series may have further members that aren't given here. A pair of members is compared in the methods that have both. The methods disagree on it if two put it in opposite orders, each by more than any stated margin, and it's otherwise too close to tell if one is within that margin. Signs are counted likewise. A percentage is null where the mean size is within the margin. Agreement between methods doesn't show that they're right.", "quantities": [{"quantity": "Al 2p3/2 binding energy from the Fermi level, in eV", "methods_and_checks": ["Plane-wave PAW DFT in VASP 6.6.1, as the difference of total energies with and without a core hole, corrected on a surface for the hole's periodic images. Each functional takes the same structure, which r²SCAN+rVV10 in our DFT code relaxed, mostly from a learned potential's proposal. Each element's binding energies are tied to one measured line, so the functionals' agreement on their size shows little, and it's their changes between members that test them. The runs have a frozen core, and on our test molecules r²SCAN's 2p shifts of Al, Si, P and S were on average 6 to 7% larger than all-electron PySCF's, by up to 0.6 eV, and some metals' were off by as large a share or more. A small shift whose initial- and final-state parts nearly cancel can be off by a larger one. A member with unlike atoms of an element gives the sort that its note names. Unless the quantity names an element, that atom can be of another element from one member to the next, as the one that binds comes first. Outside metals each face has its own zero, its vacuum level, so a change of binding energy between faces includes that of their potentials, and spectra wouldn't show it as it stands. Members can differ in their site and coverage, and their own records have the known errors."], "members": [{"member": "AlCl3", "note": "2p3/2 of Al in AlCl3, bonded to 3 Cl, and to Al of the surface; its sort is unchecked against measurements", "r²SCAN": 74.03, "RPBE": 73.95, "PBEsol": 73.92}, {"member": "AlMe2Cl", "note": "2p3/2 of Al in AlMe2Cl, bonded to 2 C and Cl; its sort is unchecked against measurements", "r²SCAN": 72.94, "RPBE": 72.94, "PBEsol": 72.92}, {"member": "AlMe2(OiPr)", "note": "2p3/2 of Al in AlMe2(OiPr), bonded to O and 2 C; its sort is unchecked against measurements", "r²SCAN": 72.95, "RPBE": 72.96, "PBEsol": 72.92}], "agreement": {"margin": 0.1, "all methods": {"on_each_member's_sign": {"agree": 3, "disagree": 0}, "on_each_pair's_order": {"agree": 2, "disagree": 0, "too_close_to_tell": 1}}, "RPBE against r²SCAN": {"on_each_member's_sign": {"agree": 3, "disagree": 0}, "on_each_pair's_order": {"agree": 2, "disagree": 0, "too_close_to_tell": 1}, "mean_difference": -0.0233, "mean_absolute_difference_as_percent_of_the_mean_size": 0.0, "mean_absolute_difference_in_changes_between_members_as_percent_of_their_mean_size": 8.3}, "PBEsol against r²SCAN": {"on_each_member's_sign": {"agree": 3, "disagree": 0}, "on_each_pair's_order": {"agree": 2, "disagree": 0, "too_close_to_tell": 1}, "mean_difference": -0.0533, "mean_absolute_difference_as_percent_of_the_mean_size": 0.1, "mean_absolute_difference_in_changes_between_members_as_percent_of_their_mean_size": 8.3}}}, {"quantity": "shift of the named atom's line from the free molecule's, in eV", "methods_and_checks": ["Plane-wave PAW DFT in VASP 6.6.1, as the difference of total energies with and without a core hole, corrected on a surface for the hole's periodic images. Each functional takes the same structure, which r²SCAN+rVV10 in our DFT code relaxed, mostly from a learned potential's proposal. Each element's binding energies are tied to one measured line, so the functionals' agreement on their size shows little, and it's their changes between members that test them. The runs have a frozen core, and on our test molecules r²SCAN's 2p shifts of Al, Si, P and S were on average 6 to 7% larger than all-electron PySCF's, by up to 0.6 eV, and some metals' were off by as large a share or more. A small shift whose initial- and final-state parts nearly cancel can be off by a larger one. A member with unlike atoms of an element gives the sort that its note names. Unless the quantity names an element, that atom can be of another element from one member to the next, as the one that binds comes first. Outside metals each face has its own zero, its vacuum level, so a change of binding energy between faces includes that of their potentials, and spectra wouldn't show it as it stands. Members can differ in their site and coverage, and their own records have the known errors."], "members": [{"member": "AlCl3", "note": "2p3/2 of Al in AlCl3, bonded to 3 Cl, and to Al of the surface; counted from free AlCl3's Al bonded to 3 Cl; its sort is unchecked against measurements", "r²SCAN": -4.55, "RPBE": -4.47, "PBEsol": -4.39}, {"member": "AlMe2Cl", "note": "2p3/2 of Al in AlMe2Cl, bonded to 2 C and Cl; counted from free AlMe2Cl's Al bonded to 2 C and Cl; its sort is unchecked against measurements", "r²SCAN": -3.45, "RPBE": -3.43, "PBEsol": -3.35}, {"member": "AlMe2(OiPr)", "note": "2p3/2 of Al in AlMe2(OiPr), bonded to O and 2 C; counted from free AlMe2(OiPr)'s Al bonded to O and 2 C; its sort is unchecked against measurements", "r²SCAN": -2.42, "RPBE": -2.42, "PBEsol": -2.35}], "agreement": {"margin": 0.1, "all methods": {"on_each_member's_sign": {"agree": 3, "disagree": 0}, "on_each_pair's_order": {"agree": 3, "disagree": 0}}, "RPBE against r²SCAN": {"on_each_member's_sign": {"agree": 3, "disagree": 0}, "on_each_pair's_order": {"agree": 3, "disagree": 0}, "mean_difference": 0.0333, "mean_absolute_difference_as_percent_of_the_mean_size": 1.0, "mean_absolute_difference_in_changes_between_members_as_percent_of_their_mean_size": 3.8}, "PBEsol against r²SCAN": {"on_each_member's_sign": {"agree": 3, "disagree": 0}, "on_each_pair's_order": {"agree": 3, "disagree": 0}, "mean_difference": 0.11, "mean_absolute_difference_as_percent_of_the_mean_size": 3.2, "mean_absolute_difference_in_changes_between_members_as_percent_of_their_mean_size": 4.2}}}, {"quantity": "Cl 2p3/2 binding energy from the Fermi level, in eV", "methods_and_checks": ["Plane-wave PAW DFT in VASP 6.6.1, as the difference of total energies with and without a core hole, corrected on a surface for the hole's periodic images. Each functional takes the same structure, which r²SCAN+rVV10 in our DFT code relaxed, mostly from a learned potential's proposal. Each element's binding energies are tied to one measured line, so the functionals' agreement on their size shows little, and it's their changes between members that test them. The runs have a frozen core, and on our test molecules r²SCAN's 2p shifts of Al, Si, P and S were on average 6 to 7% larger than all-electron PySCF's, by up to 0.6 eV, and some metals' were off by as large a share or more. A small shift whose initial- and final-state parts nearly cancel can be off by a larger one. A member with unlike atoms of an element gives the sort that its note names. Unless the quantity names an element, that atom can be of another element from one member to the next, as the one that binds comes first. Outside metals each face has its own zero, its vacuum level, so a change of binding energy between faces includes that of their potentials, and spectra wouldn't show it as it stands. Members can differ in their site and coverage, and their own records have the known errors."], "members": [{"member": "AlCl3", "note": "2p3/2 of Cl in AlCl3, bonded to Al, and to Al of the surface; its sort is unchecked against measurements", "r²SCAN": 199.23, "RPBE": 199.2, "PBEsol": 199.24}, {"member": "AlMe2Cl", "note": "2p3/2 of Cl in AlMe2Cl, bonded to Al, and to Al of the surface; its sort is unchecked against measurements", "r²SCAN": 199.25, "RPBE": 199.23, "PBEsol": 199.27}], "agreement": {"margin": 0.1, "all methods": {"on_each_member's_sign": {"agree": 2, "disagree": 0}, "on_each_pair's_order": {"agree": 0, "disagree": 0, "too_close_to_tell": 1}}, "RPBE against r²SCAN": {"on_each_member's_sign": {"agree": 2, "disagree": 0}, "on_each_pair's_order": {"agree": 0, "disagree": 0, "too_close_to_tell": 1}, "mean_difference": -0.025, "mean_absolute_difference_as_percent_of_the_mean_size": 0.0, "mean_absolute_difference_in_changes_between_members_as_percent_of_their_mean_size": null}, "PBEsol against r²SCAN": {"on_each_member's_sign": {"agree": 2, "disagree": 0}, "on_each_pair's_order": {"agree": 0, "disagree": 0, "too_close_to_tell": 1}, "mean_difference": 0.015, "mean_absolute_difference_as_percent_of_the_mean_size": 0.0, "mean_absolute_difference_in_changes_between_members_as_percent_of_their_mean_size": null}}}, {"quantity": "shift from the substrate's own line, of a surface atom that the species has changed, in eV", "methods_and_checks": ["Plane-wave PAW DFT in VASP 6.6.1, as the difference of total energies with and without a core hole, corrected on a surface for the hole's periodic images. Each functional takes the same structure, which r²SCAN+rVV10 in our DFT code relaxed, mostly from a learned potential's proposal. Each element's binding energies are tied to one measured line, so the functionals' agreement on their size shows little, and it's their changes between members that test them. The runs have a frozen core, and on our test molecules r²SCAN's 2p shifts of Al, Si, P and S were on average 6 to 7% larger than all-electron PySCF's, by up to 0.6 eV, and some metals' were off by as large a share or more. A small shift whose initial- and final-state parts nearly cancel can be off by a larger one. A member with unlike atoms of an element gives the sort that its note names. Unless the quantity names an element, that atom can be of another element from one member to the next, as the one that binds comes first. Outside metals each face has its own zero, its vacuum level, so a change of binding energy between faces includes that of their potentials, and spectra wouldn't show it as it stands. Members can differ in their site and coverage, and their own records have the known errors."], "members": [{"member": "AlCl3", "note": "2p3/2 of surface Al bonded to 9 Al, and to Cl of the species; its sort is unchecked against measurements", "r²SCAN": 0.39, "RPBE": 0.42, "PBEsol": 0.42}, {"member": "AlMe2Cl", "note": "2p3/2 of surface Al bonded to 9 Al, and to Cl of the species; its sort is unchecked against measurements", "r²SCAN": 0.47, "RPBE": 0.49, "PBEsol": 0.48}, {"member": "AlMe2(OiPr)", "note": "2p3/2 of surface Al bonded to 6 Al, and to O of the species; its sort is unchecked against measurements", "r²SCAN": 0.51, "RPBE": 0.52, "PBEsol": 0.5}], "agreement": {"margin": 0.1, "all methods": {"on_each_member's_sign": {"agree": 3, "disagree": 0}, "on_each_pair's_order": {"agree": 0, "disagree": 0, "too_close_to_tell": 3}}, "RPBE against r²SCAN": {"on_each_member's_sign": {"agree": 3, "disagree": 0}, "on_each_pair's_order": {"agree": 0, "disagree": 0, "too_close_to_tell": 3}, "mean_difference": 0.02, "mean_absolute_difference_as_percent_of_the_mean_size": 4.4, "mean_absolute_difference_in_changes_between_members_as_percent_of_their_mean_size": null}, "PBEsol against r²SCAN": {"on_each_member's_sign": {"agree": 3, "disagree": 0}, "on_each_pair's_order": {"agree": 0, "disagree": 0, "too_close_to_tell": 3}, "mean_difference": 0.01, "mean_absolute_difference_as_percent_of_the_mean_size": 3.6, "mean_absolute_difference_in_changes_between_members_as_percent_of_their_mean_size": null}}}, {"quantity": "C 1s binding energy from the Fermi level, in eV", "methods_and_checks": ["Plane-wave PAW DFT in VASP 6.6.1, as the difference of total energies with and without a core hole, corrected on a surface for the hole's periodic images. Each functional takes the same structure, which r²SCAN+rVV10 in our DFT code relaxed, mostly from a learned potential's proposal. Each element's binding energies are tied to one measured line, so the functionals' agreement on their size shows little, and it's their changes between members that test them. The runs have a frozen core, and on our test molecules r²SCAN's 2p shifts of Al, Si, P and S were on average 6 to 7% larger than all-electron PySCF's, by up to 0.6 eV, and some metals' were off by as large a share or more. A small shift whose initial- and final-state parts nearly cancel can be off by a larger one. A member with unlike atoms of an element gives the sort that its note names. Unless the quantity names an element, that atom can be of another element from one member to the next, as the one that binds comes first. Outside metals each face has its own zero, its vacuum level, so a change of binding energy between faces includes that of their potentials, and spectra wouldn't show it as it stands. Members can differ in their site and coverage, and their own records have the known errors."], "members": [{"member": "AlMe2Cl", "note": "1s of C in AlMe2Cl, bonded to 3 H and Al; its sort is unchecked against measurements", "r²SCAN": 283.32, "RPBE": 283.37, "PBEsol": 283.41}, {"member": "AlMe2(OiPr)", "note": "1s of C in AlMe2(OiPr), bonded to H, O and 2 C; its sort is unchecked against measurements", "r²SCAN": 286.74, "RPBE": 286.66, "PBEsol": 286.72}], "agreement": {"margin": 0.1, "all methods": {"on_each_member's_sign": {"agree": 2, "disagree": 0}, "on_each_pair's_order": {"agree": 1, "disagree": 0}}, "RPBE against r²SCAN": {"on_each_member's_sign": {"agree": 2, "disagree": 0}, "on_each_pair's_order": {"agree": 1, "disagree": 0}, "mean_difference": -0.015, "mean_absolute_difference_as_percent_of_the_mean_size": 0.0, "mean_absolute_difference_in_changes_between_members_as_percent_of_their_mean_size": 3.8}, "PBEsol against r²SCAN": {"on_each_member's_sign": {"agree": 2, "disagree": 0}, "on_each_pair's_order": {"agree": 1, "disagree": 0}, "mean_difference": 0.035, "mean_absolute_difference_as_percent_of_the_mean_size": 0.0, "mean_absolute_difference_in_changes_between_members_as_percent_of_their_mean_size": 3.2}}}]}